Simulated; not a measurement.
{"step": "AlH(CH3)2* → Al(CH3)2* + H*", "covered_by": "CH2CHCH2*, 3 in the cell, or 3.0 a nm²", "face": "RhAl(110)", "about": "Part of a network of reactions for the thermal atomic layer deposition of RhAl on itself. The slab was cut from the crystal at rev-vdW-DF2's lattice (a = 2.990 Å), and is 6.4 Å thick, with its lowest 50% of atoms held and Al and Rh outermost. In rev-vdW-DF2 it had the lowest surface energy of 8 endings of 5 low-index faces that aren't polar, each in its smallest cell, at chemical potentials midway between those of the film's equilibria with its two neighbouring solids. In rev-vdW-DF2's tests of this slab with Cl, CO and an adatom, a finer k-mesh than the energies' moved an energy of adsorption by up to 0.04 eV (2.3%), a wider cell (where the site was the same) by 0.009 eV (0.5%), and more held layers by 0.06 eV (3.7%), where the percentages are of those energies' mean size.", "method": "Plane-wave PAW DFT in our DFT code. rev-vdW-DF2 made the structures and vibrations, from starts that learned potentials proposed, and r²SCAN+rVV10, optB88-vdW and RPBE are single points on those structures. optB88-vdW is close kin to rev-vdW-DF2, so their agreement shows little. RPBE has no dispersion, so it binds large fragments too weakly, to the slab and to each other. A star marks what is adsorbed. Energies are electronic, with no zero-point energy unless they say so. PET-MAD ran with D3 dispersion. The slab is Al32Rh32, with its lowest 32 atoms held, in a cell of 1.01 nm² by 25 Å, with a dipole correction. Its k-mesh is 2×2 shifted for structures and 3×3 for energies, which are extrapolated from a Gaussian smearing of 0.2 eV. Each energy had a search for lower electronic states. rev-vdW-DF2's also tested for a magnet, and the other methods have spin only where it found one. In a bond or a structure the slab's atoms are marked (s) and the layer's (l), and z is from the slab's highest atom under the layer alone. Atoms count as bonded within 1.22 times the sum of their covalent radii plus 0.1 Å, and hollows of different stacking aren't told apart. Wavenumbers are with the slab held still, so by the reduced mass the stretch of a bond to one of its atoms is too low, by up to about half where that atom is much the lighter. The layer is held still too, so the stretch of a heavy atom's bond to one of its light atoms can be several times too low. The layer's copies are spectators, and whatever the equation names is added to them. Every structure has that same count, which stay whole on the slab but are arranged anew, and its energy is taken against the layer alone, as its own search arranged it, which needn't be the lowest way. What is added can squeeze the spectators into the rest of a small cell, which can cost more than on a wide face at this coverage. Only a metal atom that is added, bare or in a complex, may bond to spectators, and not if one of its ligands is their like. Any other bond to one counts as another species, and so as another step. Whether such a layer would form, or last at a process's temperature, isn't tested here. Each reactant and product is at its lowest found, in a cell of its own with the whole layer. But AlH(CH3)2* was sought by landing the free molecule, so a lower form may lie behind a barrier. A path may pass through such a form, and the values still count from the given one.", "the_layer_alone_in_rev-vdW-DF2": {"copies_by_their_bonds": {"C to 1 Rh (×3)": 3}}, "search": "The learned potential PET-MAD began 18 scans and 40 guesses with the bonds half made, tried tops in 64 further arrangements of the spectators, and refined the lowest. A further search put DFT's top on the clean face among the spectators. DFT tried only the lowest few paths, and a lower one may exist. Moves between sites, of the spectators too, are taken to be faster than the step.", "known_errors": ["Against 15 barriers of small molecules on Ru, Rh, Ir and NiAl, derived from measurements (three are those of functionals that match molecular beams, one of them RPBE), the mean absolute error was 0.41 eV (46% of the mean size) in rev-vdW-DF2, 0.50 (55%) in r²SCAN+rVV10, 0.35 (39%) in optB88-vdW and 0.16 (18%) in RPBE. On average rev-vdW-DF2 put the 7 from the gas 0.56 eV (77%) too low, the 5 splittings on the surface 0.29 eV (31%) too low and the 3 recombinations 0.28 eV (22%) too high. In rev-vdW-DF2, 29 differences between them of over 0.2 eV (0.87 on average) were 58% off, and 86% had the right sign. So rev-vdW-DF2 missed our pass mark (0.2 eV and 25%, with differences under 50% off and 85% right in sign). RPBE met it. Trends between faces are barely tested. No measured case had a halogen, a precursor or a large ligand, or was on Mo or a silicide.", "In all 26 whole reactions that were checked against tabulated enthalpies (of metal halides, carbonyls and RuO₄), all four methods put the way from the gaseous precursor to the film too far uphill, by a mean 1.6 to 1.9 eV a molecule (47% to 57% of the mean size). Their spread doesn't show this error, and how it's shared among the steps is unknown.", "That check is of clean faces. Among spectators only two values were checked, water's binding among O on Ru and CO's barrier to burning among O on Rh (with 0.44 of a layer, against the measured 0.5), and the mean absolute error was 0.18 eV (20% of the mean size) in rev-vdW-DF2, 0.33 (37%) in r²SCAN+rVV10, 0.18 (21%) in optB88-vdW and 0.27 (30%) in RPBE. These are too few for a pass.", "A lower arrangement may exist. A fragment that is no step's reactant has seldom had such a start.", "Of 161 random states and tops on covered faces, a search twice as long from another seed found one lower by over 0.1 eV for 29 (18%), by 1.12 eV at most, and only a higher one for 25. It found one for 1 of the 2 that had none.", "In 14 random cases with no spin in the narrower cells, VASP's r²SCAN+rVV10 gave the saddles' heights over their two ends within 0.008 eV of this program's on average (1.0% of their mean size), and 0.04 eV at worst."], "outcome": "The top is a saddle that was converged on DFT's forces, with a negative curvature along its mode. DFT relaxations from its two sides gave the structures before and after it. Those could stop at 0.05 eV/Å, so either may be a shelf and no true minimum.", "top_above_the_reactants_eV": {"covered": {"rev-vdW-DF2": 0.15, "r²SCAN+rVV10": 0.16, "optB88-vdW": 0.17, "RPBE": 0.14, "range": "0.03 eV, 19% of their mean size (0.02 eV without RPBE)"}, "clean": {"rev-vdW-DF2": 0.05, "r²SCAN+rVV10": 0.05, "optB88-vdW": 0.06, "RPBE": 0.04}}, "top_above_the_free_molecule_eV": {"covered": {"rev-vdW-DF2": -2.23, "r²SCAN+rVV10": -2.6, "optB88-vdW": -2.17, "RPBE": -1.1, "range": "1.50 eV, 74% of their mean size (0.43 eV without RPBE)", "signs": "agree"}, "clean": {"rev-vdW-DF2": -2.38, "r²SCAN+rVV10": -2.67, "optB88-vdW": -2.3, "RPBE": -1.65}}, "top_above_the_products_eV": {"covered": {"rev-vdW-DF2": 0.3, "r²SCAN+rVV10": 0.34, "optB88-vdW": 0.29, "RPBE": 0.32, "range": "0.05 eV, 16% of their mean size (0.05 eV without RPBE)"}, "clean": {"rev-vdW-DF2": 0.03, "r²SCAN+rVV10": 0.11, "optB88-vdW": -0.06, "RPBE": -0.09}}, "reaction_energy_eV": {"covered": {"rev-vdW-DF2": -0.15, "r²SCAN+rVV10": -0.18, "optB88-vdW": -0.11, "RPBE": -0.18, "range": "0.07 eV, 45% of their mean size (0.07 eV without RPBE)", "signs": "agree"}, "clean": {"rev-vdW-DF2": 0.02, "r²SCAN+rVV10": -0.07, "optB88-vdW": 0.12, "RPBE": 0.13}}, "rise_of_the_top_from_the_clean_face_eV": {"rev-vdW-DF2": 0.15, "r²SCAN+rVV10": 0.07, "optB88-vdW": 0.13, "RPBE": 0.54, "range": "0.47 eV, 211% of their mean size (0.08 eV without RPBE)", "signs": "agree"}, "entrance": "PET-MAD pressed the molecule through the layer onto the slab and lifted it off in several ways, and DFT relaxed only the highest point of the lowest one or two, with the height of its centre held and springs that keep its bonds from stretching far, which can raise it. A point whose layer then moved by over 0.8 Å is passed over, so the easiest way in may be lower. It lay 3.2 Å from the slab, and at -0.71 eV against the free molecule in rev-vdW-DF2. So no clear barrier over the gas was seen, but the potential may hide one further in. The layer moved by up to 0.6 Å in that relaxation, so a point further in may lie higher.", "rates": {"about": "By transition-state theory, at kT/h over the highest in free energy of the top and the two sides, with no tunnelling, diffusion or count of equivalent paths. Where two fragments meet, a constant is per site, and is to be multiplied by both coverages. The adsorbate's atoms vibrate harmonically on a rigid slab, with imaginary modes and those under 50 cm⁻¹ raised to that, which understates the entropy of what is loosely bound. They leave out the layer's own vibrations and the entropy of its arrangements.", "°C": [200, 300, 400], "forward": {"rev-vdW-DF2_zero_point_change_to_the_top_eV": -0.04, "rev-vdW-DF2_prefactor_over_the_top_at_300_°C_per_s": "7.7e+12", "log10_rate_constant_per_s": {"rev-vdW-DF2": [11.7, 11.9, 12.1], "r²SCAN+rVV10": [11.7, 11.9, 12.1], "optB88-vdW": [11.5, 11.8, 12.0], "RPBE": [11.9, 12.1, 12.2], "range": [0.4, 0.3, 0.2], "range_without_RPBE": [0.2, 0.1, 0.1]}}, "backward": {"rev-vdW-DF2_zero_point_change_to_the_top_eV": -0.01, "rev-vdW-DF2_prefactor_over_the_top_at_300_°C_per_s": "6.7e+12", "log10_rate_constant_per_s": {"rev-vdW-DF2": [9.7, 10.3, 10.7], "r²SCAN+rVV10": [9.3, 10.0, 10.4], "optB88-vdW": [9.8, 10.4, 10.8], "RPBE": [9.5, 10.1, 10.5], "range": [0.5, 0.4, 0.4], "range_without_RPBE": [0.5, 0.4, 0.4]}}, "from_the_gas": {"about": "Of an ideal gas that is trapped at every collision, and then either leaves or takes this step, on 15 sites a nm². It assumes a free way to where the path begins, which may be a ready hole in the layer, so the real chance may be orders of magnitude lower.", "collisions_per_site_and_s_at_10_Pa": [11000.0, 9600.0, 8900.0], "log10_chance_per_collision_if_the_way_in_is_free": {"rev-vdW-DF2": [0.0, 0.0, 0.0], "r²SCAN+rVV10": [0.0, 0.0, 0.0], "optB88-vdW": [0.0, 0.0, 0.0], "RPBE": [0.0, 0.0, 0.0], "range": [0.0, 0.0, 0.0], "range_without_RPBE": [0.0, 0.0, 0.0]}}}, "in_rev-vdW-DF2": {"apart": {"AlH(CH3)2*": "Al to 2 Al and 2 Rh; H to 1 Rh", "Al(CH3)2*": "Al to 2 Al and 2 Rh", "H*": "H to 1 Al and 2 Rh"}, "along_the_path": {"before": {"eV_against_the_top_on_the_structures_mesh": -0.18, "parting_Al1–H10_Å": 1.97, "bonded": "Al to 2 Al and 2 Rh; H to 1 Rh"}, "top": {"eV_against_the_top_on_the_structures_mesh": 0.0, "parting_Al1–H10_Å": 2.92, "bonded": "Al to 2 Al and 2 Rh; H to 1 Al and 1 Rh"}, "after": {"eV_against_the_top_on_the_structures_mesh": -0.03, "parting_Al1–H10_Å": 3.2, "bonded": "Al to 2 Al and 2 Rh; H to 1 Al and 2 Rh"}}, "at_the_top": {"bonds_to_the_slab_Å": {"Al1–Rh(s)": [2.61, 2.64], "Al1–Al(s)": [3.0, 3.03], "H10–Rh(s)": [1.69], "H10–Al(s)": [1.99]}, "own_bonds_Å": {"Al1–C2": 2.0, "Al1–C6": 2.0}, "bader_charge_e": 0.18, "bader_charges_e": {"Al1": 2.01, "C2": -0.68, "C6": -0.68}, "work_function_eV": {"the_layer_alone": 3.93, "with_it": 4.16}, "wavenumbers_cm-1": "363i 97 101 118 127 146 162 226 230 257 531 540 562 565 590 613 694 1149 1158 1387 1396 1398 1413 1550 2898 2903 2955 2959 3031 3033", "to_the_nearest_spectators_Å": ["H3–H(l) 1.98", "H9–H(l) 2.00", "Al1–H(l) 3.37"], "structure_Å": "Al1 0.00 0.00 2.06; C2 -1.29 0.89 3.29; H3 -2.12 1.45 2.85; H4 -1.73 0.13 3.96; H5 -0.73 1.59 3.94; C6 1.24 -0.91 3.33; H7 1.71 -0.14 3.96; H8 0.65 -1.55 4.01; H9 2.05 -1.53 2.92; H10 1.08 2.52 1.06; Al(s) -1.74 1.29 -0.07; Al(s) 1.77 -1.19 -0.05; Rh(s) -0.80 -1.11 -0.16; Rh(s) 0.90 1.27 -0.07; Al(s) 0.01 3.67 -0.17; H(l) -3.96 2.14 2.57; H(l) 3.33 -3.03 2.57; H(l) -1.90 -2.74 2.56"}}, "notes": ["On the clean face, the Al–H distance is already 2.03 Å in the minimum before the saddle, which is past what counts as a bond. ", "Where a top lies below the reactants or the products, the barrier is only the rise to the higher of those."], "notes_on_the_results": {"doubts": ["AlH(CH3)2* on the clean face is 0.44 eV higher in rev-vdW-DF2 in the lowest pose found with no bond past the usual limit."]}, "run_times": ["a search for a fragment's layers with the learned potential PET-MAD (144 atoms): 6,071 s on 16 vCPUs (AMD EPYC).", "anneals by molecular dynamics, and relaxations with a learned potential, and not DFT (88 atoms): 100 s on one shared H100.", "relaxations with a learned potential, and not DFT (88 atoms): 2 s on one shared H100.", "rev-vdW-DF2 relaxation of a slab in our DFT code, 4 runs (88 atoms): 99 to 197 s each on 16 vCPUs (AMD EPYC).", "rev-vdW-DF2 single point on a slab in our DFT code, with a search for lower electronic states, 3 runs (88 to 98 atoms): 27 to 411 s each on 16 vCPUs (Intel Xeon).", "a search for a fragment's poses with the learned potential PET-MAD (74 atoms): 1,242 s on 16 vCPUs (Intel Xeon).", "a search for a step's saddles with the learned potential PET-MAD, 3 runs (74 to 98 atoms): 372 to 837 s each on 16 vCPUs (AMD EPYC).", "a search for a fragment's poses among spectators with the learned potential PET-MAD (98 atoms): 1,149 s on 16 vCPUs (Intel Xeon).", "rev-vdW-DF2 search for a saddle and its ends in our DFT code, with the learned potential PET-MAD choosing the steps (98 atoms): 328 s on 16 vCPUs (AMD EPYC).", "r²SCAN+rVV10 single point on a slab in our DFT code, with a search for lower electronic states, 2 runs (88 to 98 atoms): 136 to 232 s each on 16 vCPUs (AMD EPYC, Intel Xeon).", "optB88-vdW single point on a slab in our DFT code, with a search for lower electronic states, 2 runs (88 to 98 atoms): 46 to 65 s each on 16 vCPUs (AMD EPYC, Intel Xeon).", "RPBE single point on a slab in our DFT code, with a search for lower electronic states, 2 runs (88 to 98 atoms): 38 to 42 s each on 16 vCPUs (AMD EPYC).", "rev-vdW-DF2 force constants of an adsorbate by finite differences in our DFT code, 2 runs (98 atoms): 326 to 373 s each on 16 vCPUs (AMD EPYC)."]}